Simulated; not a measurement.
{"material": "amorphous SiO₂/largely crystalline HfO₂ with an oxide layer of 50% Mo and 50% Tm", "family": "dipole layers between amorphous silica and largely crystalline hafnia", "design": {"dopant": "Mo", "codopant": "Tm", "share": 50}, "added_cations_1e14_per_cm2": {"Mo": 3.63, "Tm": 3.63}, "method": "Learned potentials made this structure. NEP89 quenched the two films, and PET-MAD relaxed them, and then, with every mass set to 25 u, melted the middle of the stack at 5000 K, held it at 3200 K for 4.5 ps, cooled it to 1400 K in 9 ps and then to 100 K, and relaxed it. r²SCAN in our DFT code at 500 eV (PAW, Γ point, dipole correction) then relaxed it for up to 12 steps, towards 0.12 eV/Å. Atoms tagged 0 stayed where the potentials put them, and those tagged 2 moved as one body. The undoped stacks' and crystalline oxides' values were calculated beforehand in our DFT code, with the same PAW files. A threshold shift is the vacuum step of a blank, which is the same stack with a layer of HfO₂, less this stack's. The learned potential is poor for open 4f shells, so it melted Lu in place of Tm, and only the DFT relaxation tells the two apart. There Tm is trivalent, with its 4f electrons held in the core, so their levels are left out of the gap.", "check_against_measurements": "This method missed its check: for six elements, differences between mean shifts were 0.32 V off, where 0.25 was allowed and predicting no change gives 0.44. That supports a large change's direction, and not its size. The other quantities are unchecked. No measured shift was compared for Mo. No measured shift was compared for Tm.", "limits": "There is no silicon channel, gate metal or fixed charge, and the layer was put at the interface by hand. The potentials have no explicit long-range electrostatics. PET-MAD's energies favour large dipoles more than r²SCAN's do, so it probably exaggerates differences between layers. The slab's free faces can set its gap. The melt's height is fixed by an assumed volume for each oxide, which the added thickness mostly repeats.", "note": "This is one small glass. Its step scatters from glass to glass by 0.6 to 1.2 V, depending on the layer, so only the mean of many is a prediction. A state's shares are as our DFT code divides it among the atoms, and another division would give other shares.", "caution": "Some of these results are doubtful; see the notes after them.", "zero_of_the_shifts": "The blank only adds HfO₂ to HfO₂, which should shift nothing, yet its vacuum step lies 0.26 ± 0.05 V from that of the stack with no layer, for an unknown cause. So the zero of these shifts is unsure by about that much, and those from the blank were mostly more negative than the measured ones. This layer's mean shift is negative from the blank and positive from the stack with no layer, so the calculation doesn't show which way it moves a threshold.", "threshold_shift_of_all_cells_V": {"mean": -0.023, "standard_error": 0.073, "cells": 126, "mean_from_the_stack_with_no_layer": 0.239}, "r2SCAN": {"vacuum_step_hafnia_less_silica_eV": -0.778, "slab_gap_eV": 2.697, "highest_filled_state_shares": {"O": 0.95, "Si": 0.0, "Hf": 0.05, "Mo": 0.0, "Tm": 0.0}, "lowest_empty_state_shares": {"O": 0.4, "Si": 0.0, "Hf": 0.02, "Mo": 0.57, "Tm": 0.01}, "threshold_shift_V": -0.611, "largest_force_left_eV_per_angstrom": 0.667, "dopants": {"Mo": {"effective_coordination_number": 3.98, "oxygen_bond_angstrom": 1.783, "share_of_its_oxygens_on_Si": 0.06, "share_of_its_oxygens_on_Hf": 0.44}, "Tm": {"effective_coordination_number": 5.6, "oxygen_bond_angstrom": 2.232, "share_of_its_oxygens_on_Si": 0.23, "share_of_its_oxygens_on_Hf": 0.5}}, "Si_O_Si_bridges": 44, "oxygens_on_one_Si": 8, "O_O_bonds": 0}, "structure_from_the_learned_potentials": {"cell_angstrom": [10.5, 10.5, 30.0], "elements": "O O O Si O O Si Si O O O O O O Si O O Si Si O O O Si O O Si Si Si Si O O O Si Si O O O O O O O O O Si O Si O O O O O O Si Si Si O Si O Si O Si O O Si O Si Si O O O O O O O Hf O O O Hf O O O Hf O O O O Hf Hf Hf O Hf Hf Hf O Hf Hf O Hf O Hf Hf O O O Hf Hf O O O O O Hf O O O Hf O O O Hf Hf O Hf O Hf Hf O O O O O O O O O Hf O O O O O O O Mo O Tm O Tm O Tm O O O O O Mo O O O O Mo Mo O O O Tm O O O", "tags": "00101011101100111000011000001111010101111000110011001100011111110000110021212221121112122211212111211121221221111212221222212111111222112222121211111111111111111111111111", "positions_angstrom": [[1.993, 1.491, 8.871], [4.124, 2.274, 7.475], [2.795, 7.644, 14.888], [9.264, 4.665, 5.95], [8.766, 9.954, 10.593], [5.684, 2.677, 5.443], [5.523, 0.013, 9.356], [3.695, 3.802, 11.259], [6.951, 0.908, 9.62], [8.797, 4.752, 7.505], [7.04, 8.574, 12.191], [0.956, 5.689, 9.63], [2.145, 7.383, 7.935], [10.11, 0.345, 8.627], [6.4, 5.155, 10.692], [9.657, 8.498, 12.425], [3.5, 3.555, 9.69], [0.971, 0.713, 7.864], [4.201, 2.12, 5.869], [4.209, 0.537, 5.507], [8.827, 8.846, 5.96], [3.681, 2.484, 12.176], [8.477, 0.219, 9.214], [0.707, 1.694, 6.581], [6.186, 9.282, 5.939], [2.077, 8.446, 6.702], [9.853, 7.606, 6.27], [4.667, 9.713, 6.327], [4.745, 1.24, 12.038], [4.456, 7.989, 12.197], [7.759, 4.83, 11.525], [6.63, 4.603, 9.174], [0.854, 7.152, 8.899], [8.867, 3.672, 11.307], [7.365, 2.613, 7.574], [5.107, 4.534, 11.436], [4.688, 10.034, 7.916], [4.355, 6.523, 19.246], [0.845, 6.606, 12.125], [0.645, 8.218, 10.098], [1.69, 9.125, 12.297], [10.065, 7.369, 7.896], [2.804, 2.816, 5.296], [7.881, 3.848, 8.492], [4.592, 0.837, 10.439], [7.654, 1.614, 13.295], [1.689, 9.894, 7.307], [1.978, 3.761, 7.573], [10.409, 4.182, 11.618], [6.173, 6.71, 10.591], [3.549, 8.567, 6.026], [7.71, 10.076, 7.963], [9.58, 5.181, 15.831], [1.011, 5.311, 11.197], [2.926, 2.761, 8.442], [8.186, 3.61, 5.277], [1.425, 3.113, 6.187], [5.696, 9.062, 10.017], [8.39, 9.435, 12.092], [8.245, 0.095, 13.187], [5.781, 8.096, 11.295], [8.657, 2.472, 12.318], [6.226, 1.694, 12.49], [0.559, 8.161, 11.724], [9.304, 6.249, 5.534], [7.235, 2.443, 5.952], [7.643, 9.903, 6.353], [7.726, 0.898, 5.661], [8.809, 3.262, 9.719], [2.36, 4.599, 11.76], [0.268, 4.088, 5.617], [0.856, 7.983, 5.718], [8.298, 4.803, 24.67], [9.453, 8.46, 20.967], [1.754, 3.05, 24.294], [9.363, 4.735, 21.048], [8.296, 1.303, 24.666], [0.282, 10.051, 22.909], [9.669, 8.3, 23.196], [4.134, 1.287, 21.028], [6.317, 1.212, 17.245], [0.28, 3.052, 22.907], [5.345, 8.357, 19.322], [6.873, 1.281, 20.642], [1.691, 8.072, 20.363], [3.005, 10.058, 22.711], [5.265, 4.631, 17.158], [1.755, 10.051, 24.297], [1.755, 6.549, 24.29], [7.005, 6.55, 24.298], [1.768, 4.958, 20.348], [2.79, 3.005, 20.559], [4.421, 8.303, 23.193], [2.79, 10.104, 20.579], [3.049, 8.303, 24.663], [7.984, 10.022, 20.588], [8.215, 6.528, 20.557], [6.894, 8.166, 20.708], [7.001, 3.05, 24.295], [1.351, 7.93, 17.518], [8.024, 3.107, 20.534], [2.922, 6.505, 20.673], [0.606, 1.302, 24.723], [6.934, 8.33, 16.082], [3.049, 4.8, 24.661], [9.668, 1.301, 23.195], [0.205, 1.338, 19.579], [5.858, 8.304, 24.723], [5.531, 3.05, 22.905], [4.172, 8.385, 21.05], [9.359, 1.295, 21.123], [1.616, 1.292, 21.046], [5.51, 1.293, 19.147], [3.007, 6.552, 22.707], [4.218, 10.109, 19.131], [5.533, 6.552, 22.908], [4.416, 1.3, 23.195], [0.608, 4.804, 24.72], [6.712, 3.138, 18.883], [8.256, 10.051, 22.712], [7.004, 10.051, 24.295], [9.667, 4.801, 23.195], [8.299, 8.301, 24.668], [5.345, 4.666, 19.216], [0.608, 8.298, 24.721], [3.246, 9.002, 13.408], [0.077, 8.51, 19.138], [0.18, 4.893, 16.928], [2.735, 4.489, 14.599], [9.843, 4.415, 14.464], [6.898, 4.976, 20.539], [8.255, 6.551, 22.712], [0.283, 6.55, 22.901], [5.856, 4.801, 24.72], [9.282, 10.317, 18.994], [4.195, 4.692, 21.056], [4.42, 4.801, 23.191], [5.855, 1.3, 24.721], [3.002, 3.046, 22.708], [3.047, 1.302, 24.671], [4.295, 8.243, 17.289], [8.253, 3.054, 22.711], [9.334, 2.859, 19.046], [5.535, 10.052, 22.902], [7.932, 7.14, 16.862], [6.984, 6.754, 18.441], [6.79, 3.138, 16.447], [4.198, 2.95, 19.086], [1.044, 3.501, 13.847], [9.835, 0.197, 16.062], [0.151, 4.585, 18.975], [8.03, 5.052, 16.52], [5.079, 6.058, 14.718], [9.726, 6.582, 19.209], [3.007, 5.747, 16.881], [8.986, 8.378, 17.592], [2.843, 7.474, 16.664], [1.326, 10.199, 19.09], [0.45, 1.381, 13.504], [7.689, 2.032, 14.83], [2.113, 10.1, 15.012], [4.3, 4.746, 15.457], [0.765, 0.752, 15.125], [1.445, 2.804, 19.032], [6.736, 9.842, 18.878], [4.246, 0.127, 13.068], [7.9, 10.3, 17.037], [9.32, 6.812, 15.615], [1.336, 2.276, 15.761], [5.203, 3.306, 14.975]]}, "structure_after_r2SCAN": {"cell_angstrom": [10.5, 10.5, 30.0], "elements": "O O O Si O O Si Si O O O O O O Si O O Si Si O O O Si O O Si Si Si Si O O O Si Si O O O O O O O O O Si O Si O O O O O O Si Si Si O Si O Si O Si O O Si O Si Si O O O O O O O Hf O O O Hf O O O Hf O O O O Hf Hf Hf O Hf Hf Hf O Hf Hf O Hf O Hf Hf O O O Hf Hf O O O O O Hf O O O Hf O O O Hf Hf O Hf O Hf Hf O O O O O O O O O Hf O O O O O O O Mo O Tm O Tm O Tm O O O O O Mo O O O O Mo Mo O O O Tm O O O", "tags": "00101011101100111000011000001111010101111000110011001100011111110000110021212221121112122211212111211121221221111212221222212111111222112222121211111111111111111111111111", "positions_angstrom": [[1.993, 1.491, 8.871], [4.124, 2.274, 7.475], [3.194, 7.55, 14.589], [9.264, 4.665, 5.95], [8.805, 9.877, 10.559], [5.684, 2.677, 5.443], [5.607, -0.039, 9.328], [3.802, 3.795, 11.244], [7.01, 0.896, 9.631], [8.797, 4.752, 7.505], [6.896, 8.88, 12.206], [1.077, 5.695, 9.61], [2.145, 7.383, 7.935], [10.11, 0.345, 8.627], [6.501, 5.188, 10.727], [9.49, 8.101, 12.221], [3.557, 3.484, 9.701], [0.971, 0.713, 7.864], [4.201, 2.12, 5.869], [4.209, 0.537, 5.507], [8.827, 8.846, 5.96], [4.058, 2.527, 12.205], [8.511, 0.186, 9.215], [0.707, 1.694, 6.581], [6.186, 9.282, 5.939], [2.077, 8.446, 6.702], [9.853, 7.606, 6.27], [4.667, 9.713, 6.327], [4.974, 1.161, 12.087], [4.392, 8.046, 11.893], [7.719, 4.578, 11.603], [6.684, 4.687, 9.18], [0.854, 7.152, 8.899], [8.92, 3.551, 11.261], [7.365, 2.613, 7.574], [5.054, 4.784, 11.322], [4.688, 10.034, 7.916], [5.01, 6.784, 18.776], [1.057, 6.554, 12.102], [0.638, 8.198, 10.102], [1.472, 9.146, 12.369], [10.065, 7.369, 7.896], [2.804, 2.816, 5.296], [7.881, 3.848, 8.492], [4.733, 0.71, 10.515], [8.005, 1.402, 13.274], [1.689, 9.894, 7.307], [1.978, 3.761, 7.573], [10.37, 4.228, 11.4], [6.57, 6.768, 10.794], [3.549, 8.567, 6.026], [7.71, 10.076, 7.963], [10.345, 5.426, 15.435], [1.062, 5.244, 11.166], [2.926, 2.761, 8.442], [8.186, 3.61, 5.277], [1.425, 3.113, 6.187], [5.853, 8.947, 9.816], [8.432, 9.308, 12.033], [8.687, -0.084, 13.172], [5.843, 8.144, 11.212], [8.865, 2.303, 12.238], [6.484, 1.405, 12.638], [0.516, 8.047, 11.715], [9.304, 6.249, 5.534], [7.235, 2.443, 5.952], [7.643, 9.903, 6.353], [7.726, 0.898, 5.661], [8.775, 3.17, 9.673], [2.367, 4.414, 11.779], [0.268, 4.088, 5.617], [0.856, 7.983, 5.718], [8.941, 5.062, 24.192], [10.089, 8.638, 20.529], [2.397, 3.309, 23.816], [10.03, 4.993, 20.527], [8.938, 1.562, 24.188], [0.925, 10.31, 22.431], [10.312, 8.559, 22.718], [4.758, 1.56, 20.556], [6.837, 1.546, 16.874], [0.923, 3.311, 22.429], [6.011, 8.625, 18.808], [7.527, 1.512, 20.205], [2.309, 8.414, 20.069], [3.648, 10.317, 22.233], [6.176, 4.867, 16.742], [2.397, 10.31, 23.819], [2.398, 6.808, 23.812], [7.648, 6.809, 23.82], [2.408, 5.275, 19.78], [3.393, 3.28, 20.075], [5.063, 8.562, 22.715], [3.421, 10.348, 20.1], [3.692, 8.562, 24.185], [8.602, 10.258, 20.129], [8.86, 6.794, 20.081], [7.532, 8.425, 20.232], [7.644, 3.309, 23.817], [2.17, 7.812, 17.426], [8.713, 3.344, 20.069], [3.561, 6.81, 20.203], [1.248, 1.561, 24.245], [7.716, 8.599, 15.574], [3.692, 5.059, 24.183], [10.311, 1.56, 22.717], [0.834, 1.571, 19.043], [6.5, 8.564, 24.245], [6.173, 3.309, 22.427], [4.83, 8.636, 20.562], [10.028, 1.627, 20.63], [2.242, 1.535, 20.517], [6.116, 1.55, 18.745], [3.65, 6.811, 22.229], [4.858, 10.351, 18.661], [6.176, 6.812, 22.43], [5.059, 1.559, 22.717], [1.25, 5.063, 24.242], [7.341, 3.389, 18.526], [8.899, 10.31, 22.234], [7.646, 10.31, 23.817], [10.309, 5.06, 22.718], [8.942, 8.56, 24.19], [5.974, 4.923, 18.824], [1.25, 8.557, 24.243], [3.218, 8.998, 13.192], [0.743, 8.755, 18.753], [1.193, 5.17, 16.294], [3.895, 4.614, 14.194], [10.459, 4.464, 14.17], [7.534, 5.271, 20.085], [8.898, 6.81, 22.234], [0.926, 6.809, 22.423], [6.499, 5.06, 24.242], [9.952, 10.476, 18.668], [4.806, 4.975, 20.597], [5.062, 5.06, 22.713], [6.497, 1.559, 24.243], [3.644, 3.306, 22.23], [3.69, 1.562, 24.193], [4.966, 8.426, 16.79], [8.895, 3.314, 22.233], [9.939, 3.103, 18.473], [6.178, 10.311, 22.424], [8.747, 7.493, 16.439], [7.69, 7.171, 17.944], [7.73, 3.404, 16.255], [4.819, 3.237, 18.633], [1.941, 3.726, 14.089], [10.565, 0.898, 16.244], [0.789, 4.86, 18.405], [8.983, 5.29, 16.407], [5.933, 6.598, 14.401], [10.308, 6.858, 18.634], [3.926, 5.799, 16.49], [9.835, 8.778, 16.986], [3.548, 7.485, 16.347], [1.996, 10.431, 18.548], [1.137, 1.678, 13.634], [8.252, 1.699, 14.835], [2.428, 9.961, 15.02], [5.421, 5.095, 15.0], [1.515, 0.986, 15.205], [2.056, 3.082, 18.551], [7.389, 10.118, 18.376], [4.262, 0.135, 13.083], [8.409, 10.644, 16.429], [10.013, 7.005, 15.091], [2.496, 2.342, 15.754], [6.598, 3.916, 14.411]]}, "notes_on_the_results": {"known_limit": "Where our DFT code holds a lanthanide's 4f shell in the core, it uses pslibrary's PAW files with an added f projector. That projector was set by agreement with VASP, so a repeat in VASP isn't wholly independent. "}, "run_times": ["melt and quench of 2 cells with the learned potential PET-MAD, 64 runs (170 atoms): 2,460 to 6,256 s each on 4 vCPUs (AMD EPYC, Intel Xeon).", "r²SCAN relaxation in our DFT code, 127 runs (170 atoms): 142 to 1,276 s each on 16 vCPUs (AMD EPYC, Intel Xeon).", "HSE06 single point in our DFT code, 4 runs (170 atoms): 620 to 1,234 s each on 16 vCPUs (AMD EPYC, Intel Xeon)."]}